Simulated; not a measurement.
{"film": "hydrogenated amorphous silicon, with 10% H", "guest": "Mo", "method": "Plane-wave PAW DFT in our DFT code, at Γ, in fixed periodic cells with one added atom of the guest. Many starts were proposed by a learned potential, and r²SCAN found every structure here, with a cutoff of 330 eV, coarse grids and a held total spin. Energies are single points at those structures, with a free spin and the program's search for lower electronic states, in r²SCAN, r²SCAN+rVV10 and PBEsol at 570 eV, and in HSE06 and DD-PBE0 at 510 eV. (The cutoffs are smooth, and the program's warnings quote their upper ends, 10% higher.) Another method may prefer another site, spin or path than r²SCAN's. DD-PBE0 is PBE0 with 1/ε∞ of exact exchange, here 0.09. A full shell with a wide gap was tested for a magnetic state only in r²SCAN. There is no spin–orbit coupling, and no thermal or zero-point term. A cell's highest filled and lowest empty Kohn–Sham levels are given where they lie at the guest, shifted for its images, which can put them outside the gap.", "cells": "The film is modelled by 6 periodic cells, with no surface, which were chosen from 20 for a low energy, a wide gap and few dangling bonds. First learned NEP potentials quenched them from the melt at a median rate of about 20 K/ps and a chosen density, with springs against gas molecules, and the learned PET-MAD-S 1.6 annealed those. r²SCAN, in an earlier build of our DFT code, then aged each by keeping whichever of over 100 local disturbances lowered it, and r²SCAN+rVV10 relaxed it to zero stress. This record uses 3 of them.", "check_against_measurements": "We found no measured energy of solution or charge level to check these against. Ten ions' bonds in silica, two silicate glasses and As₂Se₃ were a mean of 3.7% from those in X-ray absorption, and mostly too long, which missed our mark of 3%. The measured ions have compensating charges nearby, which these lack, and six are in a glass of another composition.", "known_errors": "Cells scatter by a median 0.14 eV, and in 10 trials another seed's first search moved the stablest energy by a mean of 0.15 eV (each about 6% of a typical one), and at worst by 0.65 eV. In cells four times as large, 9 energies at charge +1 moved by a mean of 0.02 eV (about 1%), 16 at +2 by 0.10 eV (2%), and 10 at higher charges by 0.25 eV (5%), and at worst by 0.53 eV. About a tenth of charged sites have a potential that is centred away from the guest, and can be further off. VASP's r²SCAN, at the same structures, differed from 21 energies of solution by a mean of 0.04 eV (1.5%). A search twice as hard found a site over 0.1 eV lower for 16 of 81 charges, and ended that much higher for 3. Real films have rarer and deeper sites, and other defects, than a few small cells do, and their density may differ.", "film_alone": {"atoms_in_a_cell": {"H": 12, "Si": 108}, "density_g_per_cm3": 2.16, "r²SCAN_permittivity_at_Γ_as_a_median_of_three_cells": {"static": 11.52, "optical": 11.04}, "gap_at_Γ_eV": {"r²SCAN": 1.27, "r²SCAN+rVV10": 1.26, "PBEsol": 1.04, "HSE06": 1.65, "DD-PBE0": 1.51}}, "definitions": "An energy of solution is that of moving one atom from its own crystal (bcc Mo, relaxed in each semilocal method on a dense mesh), or from the vacuum, to the lowest site found in a cell. Any electrons go to or from the middle of that method's gap. A real contact sets another Fermi level, and each eV higher adds the charge × 1 eV, so a negative energy needn't mean that the metal dissolves. A charge is the whole cell's, and needn't be the guest's oxidation state. Its images are corrected by Kumagai and Oba's scheme. Charges from 0 to +5 were tried. A learned potential relaxed over 100 starts in a cell, in its voids and its bonds, and at each charge r²SCAN relaxed the lowest few and some others. The guest replaces no atom, so a slow reaction with the film could end lower. A charge has values only if r²SCAN leaves no loose electron, hole or spin in the film in at least half of the cells, though the film's own bonds may take up or give a pair of electrons. A level under 0 or over the gap lies in a band. Two of the film's atoms count as bonded up to 0.33 Å over their covalent radii's sum, unless both are Si, Ge, B or P and they share two or more N, O or C neighbours. A bond is listed as broken or made only if their distance also changes by over 0.5 Å, and a metal's contacts with metals, Si or Ge aren't listed.", "stablest_charge_at_mid-gap": {"r²SCAN": "0", "r²SCAN+rVV10": "0", "PBEsol": "0", "HSE06": "0", "DD-PBE0": "0"}, "its_mean_energy_of_solution_eV": {"from_its_crystal": {"r²SCAN": 0.28, "r²SCAN+rVV10": 0.26, "PBEsol": 0.16}, "from_the_free_atom": {"r²SCAN": -5.33, "r²SCAN+rVV10": -5.73, "PBEsol": -6.95, "HSE06": -4.96, "DD-PBE0": -5.63}}, "references'_moments_μB": {"the_free_atom": 6.0}, "mean_charge_levels_over_the_valence_edge_eV": {"r²SCAN": {"+2/+1": 0.2, "+1/0": 0.32}, "r²SCAN+rVV10": {"+2/+1": 0.2, "+1/0": 0.32}, "PBEsol": {"+2/+1": 0.27, "+1/0": 0.29}, "HSE06": {"+2/+1": 0.39, "+1/0": 0.48}, "DD-PBE0": {"+2/+1": 0.4, "+1/0": 0.47}}, "methods_agree_on": {"the_stablest_charge": true, "the_sign_from_its_crystal": true, "the_sign_from_the_free_atom": true}, "by_charge": {"0": {"mean_from_its_crystal_eV": {"r²SCAN": 0.28, "r²SCAN+rVV10": 0.26, "PBEsol": 0.16}, "mean_from_the_free_atom_eV": {"r²SCAN": -5.33, "r²SCAN+rVV10": -5.73, "PBEsol": -6.95, "HSE06": -4.96, "DD-PBE0": -5.63}, "r²SCAN_lowest_sites": {"cell 1": {"from_its_crystal_eV": 0.11, "film's_bonds_changed": {"broken": {"Si–Si": 2}}, "neighbours_Å": "Si 2.38, Si 2.54, Si 2.58, Si 2.61, Si 2.71, Si 2.71, Si 2.80, Si 2.91, Si 3.14", "cell's_moment_μB": 0, "atoms_within_3.6_Å_of_the_guest_xyz": "Si 2.00 -1.09 -0.67; Si -2.34 -0.88 0.43; Si 0.92 2.24 -0.90; Si -0.06 -1.27 2.28; Si 0.12 1.25 2.40; Si -0.70 0.39 -2.59; Si -1.65 -1.53 -1.68; Si 0.19 -2.74 -0.95; Si -0.30 2.99 0.91"}, "cell 2": {"from_its_crystal_eV": 0.37, "film's_bonds_changed": {"broken": {"Si–H": 1, "Si–Si": 5}, "made": {"Si–Si": 5}}, "neighbours_Å": "H 1.74, H 1.78, Si 2.45, Si 2.49, Si 2.64, Si 2.68, Si 2.73", "cell's_moment_μB": 0.0, "guest's_Hirshfeld_moment_μB": 0.45, "atoms_within_3.6_Å_of_the_guest_xyz": "H -0.51 -0.99 1.35; H 0.12 -1.66 -0.61; Si -1.04 1.18 1.88; Si 2.01 0.23 1.45; Si -0.55 -0.78 -2.38; Si 0.33 2.59 -0.38; Si -2.50 0.97 -0.02; Si 0.55 -2.45 0.98; Si 2.11 -0.06 -1.73; H -2.48 -2.24 1.00; H -1.15 2.65 2.10; H -0.47 -3.48 0.64"}, "cell 3": {"from_its_crystal_eV": 0.37, "film's_bonds_changed": {"broken": {"Si–H": 1, "Si–Si": 5}, "made": {"Si–H": 1, "Si–Si": 4}}, "neighbours_Å": "H 2.07, Si 2.43, Si 2.51, Si 2.64, Si 2.72, Si 2.74, Si 3.15", "cell's_moment_μB": 2.0, "guest's_Hirshfeld_moment_μB": 1.34, "lowest_empty_level": {"over_the_film's_valence_edge_eV": 0.89, "share_on_the_guest": 0.34}, "atoms_within_3.6_Å_of_the_guest_xyz": "H -0.03 -2.01 -0.50; Si 0.05 1.74 1.69; Si 2.27 -0.76 0.74; Si 1.43 -1.81 -1.15; Si 0.55 2.47 -0.75; Si -2.44 -0.03 -1.20; Si -0.50 -0.55 2.63; Si 1.05 -0.32 -2.95; H -0.54 3.46 -0.48"}}}, "+1": {"mean_from_its_crystal_eV": {"r²SCAN": 0.6, "r²SCAN+rVV10": 0.57, "PBEsol": 0.39}, "mean_from_the_free_atom_eV": {"r²SCAN": -5.01, "r²SCAN+rVV10": -5.42, "PBEsol": -6.72, "HSE06": -4.62, "DD-PBE0": -5.34}, "r²SCAN_lowest_sites": {"cell 1": {"from_its_crystal_eV": 0.57, "charge_correction_in_that_eV": 0.13, "film's_bonds_changed": {"broken": {"Si–Si": 2}}, "neighbours_Å": "Si 2.40, Si 2.56, Si 2.57, Si 2.59, Si 2.61, Si 2.77, Si 2.87, Si 2.98, Si 3.00", "cell's_moment_μB": 1.0, "guest's_Hirshfeld_moment_μB": 0.4, "lowest_empty_level": {"over_the_film's_valence_edge_eV": 0.18, "share_on_the_guest": 0.19}, "atoms_within_3.6_Å_of_the_guest_xyz": "Si 1.96 -1.15 -0.78; Si -2.39 -0.84 0.32; Si -0.10 -1.33 2.19; Si 0.81 2.18 -1.14; Si 0.02 1.21 2.32; Si -1.59 -1.43 -1.75; Si -0.69 0.49 -2.75; Si -0.43 2.86 0.72; Si 0.17 -2.79 -1.09"}, "cell 2": {"from_its_crystal_eV": 0.5, "charge_correction_in_that_eV": 0.16, "film's_bonds_changed": {"broken": {"Si–H": 2, "Si–Si": 5}, "made": {"Si–H": 1, "Si–Si": 5}}, "neighbours_Å": "H 1.72, H 1.76, Si 2.43, Si 2.48, Si 2.63, Si 2.66, Si 2.72", "cell's_moment_μB": 1.0, "guest's_Hirshfeld_moment_μB": 0.32, "atoms_within_3.6_Å_of_the_guest_xyz": "H -0.72 -0.96 1.23; H -0.63 -1.44 -0.79; Si -0.96 1.12 1.93; Si 2.01 0.23 1.44; Si -0.49 -0.94 -2.40; Si 0.40 2.58 -0.31; Si 0.59 -2.39 0.97; Si -2.50 0.90 0.08; Si 2.11 -0.11 -1.71; Si -1.79 2.74 -1.25; H -0.40 -3.43 0.56; H -1.09 2.59 2.15; H -2.48 -2.33 1.04"}, "cell 3": {"from_its_crystal_eV": 0.75, "charge_correction_in_that_eV": 0.14, "film's_bonds_changed": {"broken": {"Si–H": 1, "Si–Si": 5}, "made": {"Si–H": 1, "Si–Si": 4}}, "neighbours_Å": "H 1.99, Si 2.44, Si 2.47, Si 2.66, Si 2.74, Si 2.83, Si 3.04", "cell's_moment_μB": 1.0, "guest's_Hirshfeld_moment_μB": 0.9, "atoms_within_3.6_Å_of_the_guest_xyz": "H -0.23 -1.93 -0.41; Si 1.22 -1.78 -1.12; Si 2.15 -0.70 0.94; Si -0.04 1.76 1.74; Si 0.48 2.53 -0.66; Si -2.53 0.06 -1.03; Si -0.61 -0.49 2.72; Si 0.95 -0.22 -2.87; H -0.63 3.50 -0.37"}}}, "+2": {"mean_from_its_crystal_eV": {"r²SCAN": 1.04, "r²SCAN+rVV10": 1.01, "PBEsol": 0.64}, "mean_from_the_free_atom_eV": {"r²SCAN": -4.58, "r²SCAN+rVV10": -4.98, "PBEsol": -6.47, "HSE06": -4.18, "DD-PBE0": -4.98}, "r²SCAN_lowest_sites": {"cell 1": {"from_its_crystal_eV": 1.24, "charge_correction_in_that_eV": 0.45, "film's_bonds_changed": {"broken": {"Si–Si": 2}}, "neighbours_Å": "Si 2.42, Si 2.52, Si 2.54, Si 2.58, Si 2.61, Si 2.74, Si 2.88, Si 3.03, Si 3.08", "cell's_moment_μB": 0, "atoms_within_3.6_Å_of_the_guest_xyz": "Si 1.92 -1.18 -0.90; Si -0.13 -1.37 2.12; Si -0.06 1.18 2.24; Si -2.43 -0.81 0.22; Si 0.72 2.13 -1.33; Si -1.54 -1.36 -1.81; Si -0.51 2.78 0.56; Si -0.68 0.55 -2.91; Si 0.16 -2.83 -1.22"}, "cell 2": {"from_its_crystal_eV": 1.24, "charge_correction_in_that_eV": 0.54, "film's_bonds_changed": {"broken": {"Si–H": 2, "Si–Si": 6}, "made": {"Si–H": 1, "Si–Si": 5}}, "neighbours_Å": "H 1.73, H 1.80, Si 2.45, Si 2.51, Si 2.54, Si 2.59, Si 2.75, Si 3.20", "cell's_moment_μB": 0, "atoms_within_3.6_Å_of_the_guest_xyz": "H -0.44 -1.02 1.32; H -0.17 -1.59 -0.82; Si -1.00 1.06 1.97; Si 2.07 0.11 1.42; Si 0.54 2.48 -0.18; Si -2.51 0.64 0.15; Si -0.46 -1.15 -2.39; Si 2.18 -0.25 -1.67; Si 0.63 -2.51 1.00; Si -1.69 2.43 -1.19; H -0.41 -3.46 0.52; H -1.22 2.53 2.16"}, "cell 3": {"from_its_crystal_eV": 0.63, "charge_correction_in_that_eV": 0.48, "film's_bonds_changed": {"broken": {"Si–Si": 5}, "made": {"Si–Si": 5}}, "neighbours_Å": "Si 2.29, Si 2.37, Si 2.54, Si 2.62, Si 2.68, Si 2.72, Si 2.99, Si 3.06, Si 3.17", "cell's_moment_μB": 0, "atoms_within_3.6_Å_of_the_guest_xyz": "Si -0.93 -0.61 -2.00; Si -1.51 1.66 0.75; Si 1.05 -1.96 -1.23; Si 2.55 0.15 -0.56; Si -0.46 2.07 -1.63; Si -1.88 -0.63 1.86; Si 0.26 1.81 2.37; Si 0.05 -1.82 2.46; Si 1.60 -0.04 2.74; Si 1.31 -3.01 0.89; H -2.83 -0.37 -1.89; H -1.76 2.79 -1.27"}}}}, "charges_with_no_value": {"+3": "In r²SCAN a hole lies in the film, or in a new bond between its anions, in most or all of the cells.", "+4": "In r²SCAN a hole lies in the film, or in a new bond between its anions, in most or all of the cells.", "+5": "In r²SCAN a hole lies in the film, or in a new bond between its anions, in most or all of the cells."}, "doubts": ["Some of these results are doubtful; see the notes after them."], "notes_on_the_results": {"doubts": ["No lower charge than the stablest was tried.", "At charge 0 in cell 2, in HSE06, much of the spin lies in the film, away from the guest.", "At charge 0 in cell 2, the state in r²SCAN, r²SCAN+rVV10, PBEsol and DD-PBE0 has a moment of about 0 μB, but the structure was found with 2.", "At charge 0 in cell 2, the program questions the state or energy in HSE06 (changed_orbitals).", "At charge 0 in cell 2, the program questions the state or energy in DD-PBE0 (gap_may_close).", "At charge 0 in cell 2, a site that was lower only by the film's own settling was passed over.", "At charge 0 in cell 2, the film ends 0.17 eV lower in r²SCAN once the guest is taken out again, and that gain isn't counted.", "At charge 0 in cell 3, the film ends 0.92 eV lower in r²SCAN once the guest is taken out again, and that gain isn't counted.", "At charge 0, the cells' sites rank quite differently in PBEsol than in r²SCAN, so the mean there is probably too high, and its levels unsure.", "At charge +1 in cell 2, in r²SCAN, r²SCAN+rVV10, HSE06 and DD-PBE0, a hole lies in the film, or in a new bond between its anions.", "At charge +1 in cell 2, the program questions the state or energy in HSE06 and DD-PBE0 (gap_may_close).", "At charge +1 in cell 2, the film ends 0.17 eV lower in r²SCAN once the guest is taken out again, and that gain isn't counted.", "At charge +1 in cell 3, the film ends 0.92 eV lower in r²SCAN once the guest is taken out again, and that gain isn't counted.", "At charge +1, the cells' sites rank quite differently in PBEsol than in r²SCAN, so the mean there is probably too high, and its levels unsure.", "At charge +2 in cell 2, in r²SCAN, r²SCAN+rVV10, PBEsol, HSE06 and DD-PBE0, a hole lies in the film, or in a new bond between its anions.", "At charge +2 in cell 2, the film ends 0.17 eV lower in r²SCAN once the guest is taken out again, and that gain isn't counted.", "At charge +2, the cells' sites rank quite differently in PBEsol than in r²SCAN, so the mean there is probably too high, and its levels unsure."]}, "run_times": ["the guest's starting places, by geometry alone, 3 runs: 16 to 18 s each on 4 vCPUs (Intel Xeon).", "relaxations with a learned potential, and not DFT, 36 runs (121 atoms): 3 to 21 s each on one shared H100.", "relaxations at each charge, in r²SCAN at the searches' cutoff, in our DFT code, 3 runs (121 atoms): 342 to 399 s each on one H200.", "single points in r²SCAN, then r²SCAN+rVV10, then PBEsol, with the search for lower states, in our DFT code, 12 runs (120 to 121 atoms): 88 to 370 s each on 8 vCPUs (AMD EPYC).", "single points in HSE06, then DD-PBE0, with the search for lower states, in our DFT code, 10 runs (120 to 121 atoms): 23 to 44 s each on one H200.", "relaxations of the film with the guest taken out, in r²SCAN at the searches' cutoff, in our DFT code, 7 runs (120 atoms): 461 to 1,560 s each on 4 vCPUs (AMD EPYC).", "relaxations at each charge, in r²SCAN at the searches' cutoff, in our DFT code, 2 runs (121 atoms): 2,255 to 4,027 s each on 4 vCPUs (AMD EPYC).", "single points in r²SCAN, with the search for lower states, in our DFT code, 6 runs (120 atoms): 71 to 1,056 s each on 8 vCPUs (AMD EPYC, AMD EPYC 9755).", "single points in HSE06, then DD-PBE0, with the search for lower states, in our DFT code, 2 runs (121 atoms): 320 to 2,282 s each on 16 vCPUs (AMD EPYC, Intel Xeon).", "the free atom in r²SCAN, in our DFT code (1 atoms): 24 s on 8 vCPUs (AMD EPYC).", "the free atom in r²SCAN+rVV10, in our DFT code (1 atoms): 32 s on 8 vCPUs (AMD EPYC).", "the free atom in PBEsol, in our DFT code (1 atoms): 15 s on 8 vCPUs (AMD EPYC).", "the free atom in HSE06, in our DFT code (1 atoms): 23 s on 8 vCPUs (AMD EPYC).", "the free atom in DD-PBE0, in our DFT code (1 atoms): 86 s on 8 vCPUs (Intel Xeon).", "the guest's own crystal, relaxed in r²SCAN, in our DFT code (1 atoms): 11 s on 8 vCPUs (AMD EPYC).", "the guest's own crystal, relaxed in r²SCAN+rVV10, in our DFT code (1 atoms): 14 s on 8 vCPUs (AMD EPYC).", "the guest's own crystal, relaxed in PBEsol, in our DFT code (1 atoms): 8 s on 8 vCPUs (AMD EPYC)."]}